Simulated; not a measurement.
{"formula": "Y2TeSe2", "space_group": "Immm", "property": "large polarons", "method": {"name": "r²SCAN+rVV10, by Fröhlich's model and Feynman's solution of it, from the band masses, the Born charges and the vibrations at Γ, with the response to a field in r²SCAN", "program": "dft", "known_error": "In our tests on six simple semiconductors and halides, the electrons' coupling lay within 20% of the value that follows from measurements in five (listed by Devreese, arXiv:cond-mat/0004497) and was half of it in CuCl (whose measured phonon we took from memory), and holes, edges of d or f bands and compounds of Pb, Bi or Po weren't tested."}, "notes": ["Spin–orbit coupling is left out. Where an edge is made of the levels of Te or Se, other than s levels, it can change that carrier's mass severalfold, and the other values change with the mass.", "Masses are in electron masses, at the polar phonons' energy from each band edge, and α is the Fröhlich coupling. The model leaves out short-range forces, which can trap a carrier whatever its α.", "Here k is in the reciprocal vectors of the cell that is given.", "The remaining notes are on the crystal's structure and ground state.", "The gap in r²SCAN+rVV10 is typically 20 to 30% too narrow, by our tests.", "With spin–orbit coupling a gap in r²SCAN+rVV10 is usually too narrow, so it needn't be nearer the real one than the gap without."], "structure": {"cell": {"a": 4.225, "b": 5.631, "c": 13.301}, "sites": [["Y", "4i", 0, 0, 0.1658], ["Te", "2b", 0, 0.5, 0.5], ["Se", "4j", 0.5, 0, 0.3096]], "relaxed_in": "r²SCAN+rVV10", "starting_structure": "a calculated one, made by putting other elements into a structure from the Materials Project or the Crystallography Open Database and relaxing it with the learned potential PET-OMat"}, "values": {"electron_frohlich_coupling": 1.22, "electron_polaron_binding_meV": 33, "electron_polaron_mass_m_e": 0.51, "hole_frohlich_coupling": null, "hole_polaron_binding_meV": null, "hole_polaron_mass_m_e": null, "mean_longitudinal_polar_phonon_meV": 26}, "ground_state": {"method": "r²SCAN+rVV10", "program": "dft", "energy_above_hull_meV_per_atom": 14, "magnetic_order": "none"}, "notes_on_the_results": {"notes": ["ε∞ is 6.83 and ε₀ is 14.4, and 1/ε∞ − 1/ε₀, as a mean over directions, is 0.0767. The longitudinal polar modes that screen most lie at about 30 meV.", "Electrons, at the zone-boundary point k = (0, 0, 1): the conductivity mass is 0.39, and α uses ⟨√m⟩² = 0.46. Summed over the polar modes, α is 1.22, and with a mean phonon of 26 meV the length √(ħ/2mω) is 17.8 Å. The polaron is bound by 32.6 meV, and its mass is 0.51. With the band's anisotropy, the coupling is taken to add to the polaron's mass as α = 1.43 would in a round band. By direction and band, the masses run from about 0.20 to 1.2 or more, so one mass stands for them only roughly. Another valley at a point near k = (0.31, 0, 1), 0.13 eV further from the gap, is left out.", "Holes, at the zone-boundary point k = (0, 0.5, 0.5): the conductivity mass is 0.58, and α uses ⟨√m⟩² = 0.69. Summed over the polar modes, α is 1.51, and with a mean phonon of 26 meV the length √(ħ/2mω) is 14.5 Å. The polaron is bound by 40.5 meV, and its mass is 0.81. With the band's anisotropy, the coupling is taken to add to the polaron's mass as α = 1.80 would in a round band. By direction and band, the masses run from about 0.29 to 2.1 or more, so one mass stands for them only roughly. None of these numbers for the holes counts as a value, since in r²SCAN+rVV10 another valley at Γ, or a flat stretch of the band, lies within 0.05 eV of their edge, and the model leaves that out."]}, "run_times": {"this_property": ["r²SCAN+rVV10 finite-difference Γ-point phonons with their ground state (5 atoms, 96 k-points): 45 s on 4 vCPUs (AMD EPYC 9R45).", "r²SCAN DFPT permittivity and Born charges with their ground state (5 atoms, 96 k-points, further k-points of its own for the field's response): 31 s on 4 vCPUs (Intel Xeon 6975P-C).", "r²SCAN+rVV10 single point with band energies, 8 runs (5 atoms, 64 k-points): from 6 s (bands at 4 k-points) to 12 s (bands at 105 k-points) on 4 vCPUs (Intel Xeon), summing to 67 s.", "Together these used 9.5 vCPU-minutes."]}}